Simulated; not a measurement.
{"formula": "NbCoNiZn", "space_group": "F-43m", "property": "relaxed structure and formation energy", "method": {"name": "r²SCAN", "program": "dft", "known_error": "On magnetic metals in our tests, it missed measured formation enthalpies by 0.08 eV per atom and volumes by 2% on average. Its competing phases and elements may have used any of our builds. Put on one zero, their energies agreed within 0.13 meV per atom in nine of ten, but about one magnetic run in fifty ended in another state."}, "notes": ["A learned potential took the relaxation's first steps, and DFT finished it. No distortion of lower symmetry was looked for, except any that an order of spins or orbitals brings, so the crystal may be unstable against one.", "The hull is built from a list of measured and predicted phases of these elements, in the same method. Most of those were relaxed by a learned potential and then loosely by DFT, which in a few left the potential's cell as it was.", "In our tests the cohesive energies of 22 transition metals missed by 0.4 eV per atom on average, and a compound carries its elements' errors in proportion.", "The states at the Fermi level are averaged over about 0.1 eV.", "Our list of phases has no other structure of this formula, so none was compared.", "r²SCAN puts the magnetic metals Cr, Fe and Co too low in energy beside many of their compounds, so one that has been made can seem unstable, most of all where that element is among its competing phases. In our tests, the formation energies of CoSb, Co₂P, Zr₂Co, HfCo₂, FeGe, FeSi and Cr₃Si lay about 0.1 to 0.2 eV per atom above measured ones, but those of Pt's alloys with Cr or Fe (CrPt₃, FePt, FePt₃ and Fe₃Pt) lay about as far below.", "r²SCAN can give a metal moments that are too large, or that the real one lacks, and can choose the wrong order."], "caution": "Some of these results are doubtful; see the notes after them.", "values": {"formation_energy_eV_per_atom": -0.218, "energy_above_hull_meV_per_atom": 5, "cohesive_energy_eV_per_atom": 4.54, "band_gap_eV": 0.0, "states_at_fermi_level_per_eV_per_atom": 0.18, "unenhanced_sommerfeld_coefficient_mJ_per_K2_per_mol_of_atoms": 0.43, "density_g_per_cm3": 8.79, "volume_Å3_per_atom": 13.03, "magnetic_order": "ferromagnetic", "kind_of_order_is_decided_in_this_method": true, "net_moment_μB_per_formula_unit": 2.0, "dimensions_of_bonding": 3, "is_polar": false, "nearest_neighbours_Å": {"Co–Zn": 2.57, "Nb–Co": 2.57, "Nb–Ni": 2.57}, "neighbours": {"Nb": "4 Co at 2.57 Å, 4 Ni at 2.57 Å and 6 Zn at 2.96 Å", "Co": "4 Nb at 2.57 Å, 4 Zn at 2.57 Å and 6 Ni at 2.96 Å", "Ni": "4 Nb at 2.57 Å, 4 Zn at 2.57 Å and 6 Co at 2.96 Å", "Zn": "4 Co at 2.57 Å, 4 Ni at 2.57 Å and 6 Nb at 2.96 Å"}, "lowest_mixture_of_other_formulas": [{"formula": "NbCo2Zn", "space_group": "Fm-3m", "share_of_atoms": 0.5, "formation_energy_eV_per_atom": -0.182, "structure_is_from": "the Materials Project"}, {"formula": "NbNi3", "space_group": "Pmmn", "share_of_atoms": 0.25, "formation_energy_eV_per_atom": -0.281, "structure_is_from": "the Materials Project"}, {"formula": "NbZn2", "space_group": "P6_3/mmc", "share_of_atoms": 0.15, "formation_energy_eV_per_atom": -0.232, "structure_is_from": "the Materials Project"}, {"formula": "NbNi5Zn2", "space_group": "I4/mmm", "share_of_atoms": 0.1, "formation_energy_eV_per_atom": -0.269, "structure_is_from": "Alexandria"}], "energy_above_that_mixture_meV_per_atom": 5}, "structure": {"cell": {"a": 5.93}, "sites": [["Nb", "4a", 0, 0, 0], ["Co", "4c", 0.25, 0.25, 0.25], ["Ni", "4d", 0.75, 0.75, 0.75], ["Zn", "4b", 0.5, 0.5, 0.5]], "relaxed_in": "r²SCAN", "before_relaxation": {"source": "a calculated one from the Alexandria database", "space_group": "I-4m2", "cell": {"a": 3.874, "c": 7.01}, "sites": [["Nb", "2a", 0, 0, 0], ["Co", "2c", 0, 0.5, 0.25], ["Ni", "2d", 0, 0.5, 0.75], ["Zn", "2b", 0, 0, 0.5]]}}, "notes_on_the_results": {"notes": ["The crystal's relaxation moved far from the starting structure.", "The crystal's relaxation began in space group I-4m2 with 4 atoms in the primitive cell, and ended within 0.03 Å of the higher symmetry of space group F-43m.", "The formation energy is relative to bcc Nb, ferromagnetic fcc Co (lower in r²SCAN than its usual form), ferromagnetic fcc Ni and hcp Zn.", "Its electrons could fill whole bands, but these overlap the next by at least 1.06 eV."]}, "run_times": {"relaxation_and_ground_state": ["The learned potential PET-OMat, first guess at the structure, which DFT may not use (4 atoms): 13 s on 4 vCPUs (AMD EPYC).", "r²SCAN single point, 30 runs: from 5 s (4 atoms, 600 k-points, light settings) to 39 s (8 atoms, 810 k-points, spin-polarised) on 4 vCPUs (AMD EPYC), summing to 9.2 min.", "r²SCAN single point (8 atoms, 2,048 k-points, spin-polarised): 23 s on 16 vCPUs (AMD EPYC).", "r²SCAN relaxation, 2 runs (4 atoms, 800 k-points, spin-polarised): 22 s (5 steps) and 24 s (6 steps) on 4 vCPUs (AMD EPYC).", "r²SCAN relaxation, 10 runs: from 9 s (4 atoms, 16×16×16 k-mesh, spin-polarised, 2 steps) to 29 s (8 atoms, 392 k-points, spin-polarised, 7 steps) on 16 vCPUs (AMD EPYC), summing to 2.9 min.", "r²SCAN single point with band energies, 2 runs (4 atoms, 16×16×16 k-mesh, spin-polarised): 18 s (bands at 5 k-points) and 26 s (bands at 145 k-points) on 4 vCPUs (AMD EPYC).", "Together these used 97 vCPU-minutes."]}}